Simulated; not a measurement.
{"formula": "TlScSn2Br8", "space_group": "P-1", "property": "Mössbauer parameters", "of": {"nucleus": "119Sn"}, "method": {"name": "r²SCAN+rVV10", "program": "dft", "known_error": "In our tests its isomer shifts missed 27 measured ones by 0.12 mm/s on average, and its splittings were typically a quarter off, and too large for tin(II)."}, "notes": ["The parameters are for atoms at rest. Velocities are for the γ ray of 23.87 keV. The splitting has the sign of eQVzz, for the excited level's tabulated quadrupole moment Q of −132 mb (Stone, IAEA, INDC(NDS)-0833, 2021).", "The isomer shift is against CaSnO₃ or SnO₂, from the density at the nucleus by a straight line that is fitted to the measured shifts of 27 sites. How well it ranks similar crystals hasn't been tested.", "Spin–orbit coupling is left out, which can move the gradients at and beside Tl and Sn. In our tests it moved some heavy elements' by next to nothing, and Bi's in Bi₂Se₃ by over half.", "The remaining notes are on the crystal's structure and ground state.", "The gap of a halide in r²SCAN+rVV10 is typically 25 to 35% too narrow, by our tests."], "caution": "The crystal's structure or ground state is in some doubt; see the notes after the results.", "structure": {"cell": {"a": 6.378, "b": 7.3, "c": 8.37, "alpha": 88.19, "beta": 104.99, "gamma": 85.7}, "sites": [["Tl", "1a", 0, 0, 0], ["Sc", "1b", 0, 0, 0.5], ["Sn", "2i", 0.5316, 0.4189, 0.2648], ["Br", "2i", 0.1515, 0.2895, 0.3884], ["Br", "2i", 0.2233, 0.782, 0.35], ["Br", "2i", 0.3463, 0.951, 0.7709], ["Br", "2i", 0.2443, 0.4049, -0.038]], "relaxed_in": "r²SCAN+rVV10", "starting_structure": "a calculated one from the Alexandria database"}, "values": {"sites": {"Sn": {"isomer_shift_mm_per_s": 3.92, "quadrupole_splitting_mm_per_s": 1.0, "Vzz_1e21_V_per_m2": -11.6, "asymmetry": 0.47, "Vzz_axis": "at 21° to its shortest bond (to Br)"}}}, "ground_state": {"method": "r²SCAN+rVV10", "program": "dft", "energy_above_hull_meV_per_atom": 50, "magnetic_order": "none"}, "notes_on_the_results": {"notes": ["By Löwdin's projections, Sn's valence shell holds 1.92 s and 1.46 p electrons, of which the p orbital along the axis of Vzz holds 0.56 electrons, and the two across it 0.45 each on average. These counts move charge from anions to cations, so they compare only between sites with like neighbours, and to about 0.03 electron. In our tests an imbalance of under 0.2 electron followed the gradient poorly. In a few test crystals an s electron was worth about +3.6 mm/s of shift, and a p electron −0.4.", "The remaining notes are on the crystal's structure and ground state.", "The crystal's relaxation moved far from the starting structure."]}, "run_times": {"this_property": ["r²SCAN+rVV10 single point with electric field gradients (12 atoms, 112 k-points): 13 s on 16 vCPUs (Intel Xeon).", "r²SCAN+rVV10 single point (12 atoms, 112 k-points): 9 s on 16 vCPUs (AMD EPYC).", "Together these used 5.9 vCPU-minutes."]}}